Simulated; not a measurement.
{"formula": "C10H24CdCl2N4S2", "space_group": "P-1", "property": "Bader charges", "method": {"name": "r²SCAN+rVV10, with Bader's analysis of the density", "program": "our DFT code", "known_error": "In our tests on over 100 crystals, our DFT code's and VASP's mean charges of an element differed by 0.01 e in the median, and by about 0.3 e at most, in perchlorates, where our DFT code's match a calculation with all the electrons."}, "notes": ["Sites are numbered by element in the order of the structure's list, and are given only where an element's atoms differ by 0.05 e or more.", "A Bader charge is not an oxidation state: in a salt it's usually smaller, and in an alloy it also counts how the atoms share the space.", "Our own script averages the atoms' charges, and gives any maximum of the density on a bond between two like atoms of a non-metal or metalloid to those atoms.", "The remaining notes are on the crystal's structure and ground state.", "The gap in r²SCAN+rVV10 is typically 20 to 30% too narrow, by our tests."], "structure": {"cell": {"a": 5.901, "b": 8.599, "c": 9.826, "alpha": 107.09, "beta": 105.01, "gamma": 101.02}, "sites": [["N", "2i", 0.3918, 0.6754, 0.1653], ["N", "2i", 0.3901, 0.0439, 0.1572], ["H", "2i", 0.1482, 0.5533, 0.3294], ["H", "2i", 0.1703, 0.1199, 0.6348], ["H", "2i", 0.1872, 0.7744, 0.3773], ["H", "2i", 0.253, 0.4455, 0.7252], ["H", "2i", 0.2403, 0.1131, 0.4686], ["H", "2i", 0.2831, 0.5526, 0.1001], ["H", "2i", 0.292, 0.4288, 0.55], ["H", "2i", 0.2874, 0.7561, 0.1518], ["H", "2i", 0.3495, 0.698, 0.509], ["H", "2i", 0.4037, 0.0311, 0.5962], ["H", "2i", 0.4663, 0.2997, 0.8763], ["H", "2i", 0.4759, 0.4283, 0.2789], ["Cd", "1a", 0, 0, 0], ["C", "2i", 0.2812, 0.679, 0.3893], ["C", "2i", 0.3186, 0.1313, 0.5877], ["C", "2i", 0.3875, 0.4471, 0.6671], ["C", "2i", 0.3999, 0.8919, 0.8137], ["C", "2i", 0.5059, 0.3054, 0.6705], ["S", "2i", 0.1078, 0.8014, 0.7656], ["Cl", "2i", 0.1496, 0.28, 0.9471]], "relaxed_in": "r²SCAN+rVV10", "starting_structure": "a measured one from the Crystallography Open Database"}, "values": {"mean_charges_e": {"N": -1.27, "H": 0.14, "Cd": 1.24, "C": 0.15, "S": 0.17, "Cl": -0.73}, "charges_of_unlike_sites_e": {"N1": -1.12, "N2": -1.42, "H1": 0.03, "H2": 0.03, "H3": 0.02, "H4": 0.03, "H5": 0.04, "H6": 0.47, "H7": 0.03, "H8": 0.48, "H9": 0.04, "H10": 0.03, "H11": 0.48, "H12": 0.03, "C1": -0.03, "C2": -0.04, "C3": -0.03, "C4": 0.54, "C5": 0.32}, "mean_basin_volumes_Å3": {"N": 16.2, "H": 5.7, "Cd": 15.8, "C": 9.1, "S": 30.8, "Cl": 33.0}}, "ground_state": {"method": "r²SCAN+rVV10", "program": "our DFT code", "energy_above_hull_meV_per_atom": 109, "magnetic_order": "none"}, "notes_on_the_results": {"notes": ["The remaining notes are on the crystal's structure and ground state.", "Its volume ends 5% smaller than in the measured structure from which it began. The calculation leaves out thermal and zero-point expansion."]}, "run_times": {"this_property": ["Our DFT code, r²SCAN+rVV10 single point with Bader charges (43 atoms, 96 k-points): 33 s on 16 vCPUs (AMD EPYC)."]}}